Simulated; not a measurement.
{"formula": "NH4I", "space_group": "P4/nmm", "property": "relaxed structure and formation energy", "method": {"name": "r²SCAN+rVV10", "program": "dft", "known_error": "On molecular and organic crystals with hydrogen in our tests, none with a Hubbard U, it put 14 formation energies 0.1 eV per atom below their measured enthalpies, and made volumes 5% too small, on average. Its competing phases and elements may have used any of our builds. Put on one zero, their energies agreed within 0.13 meV per atom in nine of ten, but about one magnetic run in fifty ended in another state."}, "notes": ["A learned potential took the relaxation's first steps, and DFT finished it. No distortion of lower symmetry was looked for, except any that an order of spins or orbitals brings, so the crystal may be unstable against one.", "The values with spin–orbit coupling rest on a further run, with no atom moved. All the others leave it out.", "The hull is built from a list of measured and predicted phases of these elements, in the same method. Most of those were relaxed by a learned potential and then loosely by DFT, which in a few left the potential's cell as it was.", "The formation energy leaves out zero-point energy, which matters with so much hydrogen, and in our tests those of compounds rich in N–H bonds lay 0.06 to 0.19 eV per atom below their measured enthalpies.", "The cohesive energy is relative to free atoms, and not to free molecules.", "In a crystal of molecules, the gap in r²SCAN+rVV10 was typically 35 to 45% narrower than by G₀W₀ in our tests.", "With spin–orbit coupling a gap in r²SCAN+rVV10 is usually too narrow, so it needn't be nearer the real one than the gap without."], "structure": {"origin_choice": 2, "cell": {"a": 6.068, "c": 4.316}, "sites": [["N", "2a", 0.75, 0.25, 0], ["H", "8i", 0.25, 0.6109, 0.1379], ["I", "2c", 0.25, 0.25, 0.4751]], "relaxed_in": "r²SCAN+rVV10", "before_relaxation": {"source": "a calculated one from the Materials Project", "space_group": "P4/nmm", "origin_choice": 2, "cell": {"a": 6.149, "c": 4.414}, "sites": [["N", "2a", 0.75, 0.25, 0], ["H", "8i", 0.25, 0.6124, 0.1347], ["I", "2c", 0.25, 0.25, 0.4515]]}}, "values": {"formation_energy_eV_per_atom": -0.5, "energy_above_hull_meV_per_atom": 0, "cohesive_energy_eV_per_atom": 3.1, "band_gap_eV": 4.16, "gap_is_direct": true, "least_direct_gap_eV": 4.16, "density_g_per_cm3": 3.03, "volume_Å3_per_atom": 13.24, "magnetic_order": "none", "formation_energy_with_spin_orbit_eV_per_atom": -0.495, "band_gap_with_spin_orbit_eV": 4.03, "least_direct_gap_with_spin_orbit_eV": 4.03, "dimensions_of_bonding": 0, "is_polar": false, "nearest_neighbours_Å": {"N–H": 1.03, "H–I": 2.63}, "neighbours": {"N": "4 H at 1.03 Å", "H": "1 N at 1.03 Å, facing 1 I at 2.63 Å (N–H···I 178°)", "I": "4 H at 2.63 Å"}, "lowest_mixture_of_other_formulas": [{"formula": "N2H7I", "space_group": "Pbcn", "share_of_atoms": 0.556, "formation_energy_eV_per_atom": -0.445, "structure_is_from": "the Materials Project"}, {"formula": "NH4I2", "space_group": "P4_2/nmc", "share_of_atoms": 0.389, "formation_energy_eV_per_atom": -0.399, "structure_is_from": "Alexandria"}, {"formula": "H2", "space_group": "I4/mmm", "share_of_atoms": 0.056, "formation_energy_eV_per_atom": -0.004, "structure_is_from": "the Materials Project"}], "energy_above_that_mixture_meV_per_atom": -97}, "measured": ["Measured on NH4I (cubic, Fm-3m): density 2.514 g/cm³ (298 K, relative density).", "Measured on NH4I (Fm-3m): density 2.56 g/cm³ (288 to 298 K).", "Measured on NH4I (NaCl structure, Fm-3m): density 2.514 g/cm³.", "Measured on NH4I (Fm-3m): formation enthalpy -202 kJ/mol.", "Measured on NH4I (Fm-3m): formation enthalpy -201.4 kJ/mol (298 K)."], "notes_on_the_results": {"notes": ["The strongest bonds, judged by their lengths, form separate NH₄ groups and single I atoms, and the shortest contact between those is H–I at 2.63 Å. Between atoms other than H it is N–I at 3.66 Å.", "The formation energy is relative to N₂ molecules, H₂ molecules and solid I₂.", "Another structure of this formula, one built by analogy with a form of NH₄Br, in space group P-43m, is level with the crystal, and its volume is about 2% smaller.", "The relaxed crystal is itself among the listed phases, one from the Materials Project, and the Materials Project or the COD lists a sample in its space group.", "No moments survive from a start with parallel spins.", "The band gap is direct, at Γ."]}, "run_times": {"relaxation_and_ground_state": ["r²SCAN+rVV10 single point, 2 runs (12 atoms): 6 s (48 k-points) and 8 s (54 k-points, spin-polarised) on 4 vCPUs.", "r²SCAN+rVV10 relaxation, 2 runs (12 atoms): 10 s (216 k-points, 2 steps) and 13 s (54 k-points, 8 steps) on 4 vCPUs (Intel Xeon Platinum 8488C).", "r²SCAN+rVV10 single point with band energies, 2 runs (12 atoms, 54 k-points): 3 s (bands at 16 k-points) and 5 s (bands at 57 k-points) on 4 vCPUs (AMD EPYC 9R45).", "r²SCAN+rVV10+SOC single point with band energies, 2 runs (12 atoms, 48 k-points): 10 s (bands at 9 k-points) and 11 s (with a search for the band edges over many further k-points) on 4 vCPUs.", "Together these used 4.4 vCPU-minutes."]}}